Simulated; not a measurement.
{"formula": "Sr3CaPt", "space_group": "C2/c", "property": "relaxed structure and formation energy", "method": {"name": "r²SCAN+rVV10", "program": "our DFT code", "known_error": "On crystals of molecules or chains in our tests, it missed measured formation enthalpies by 0.07 eV per atom and volumes by 3% on average. Its competing phases and elements may have used any of our builds. Put on one zero, their energies agreed within 0.13 meV per atom in nine of ten, but about one magnetic run in fifty ended in another state."}, "notes": ["A learned potential took the relaxation's first steps, and DFT finished it. No distortion of lower symmetry was looked for, except any that an order of spins or orbitals brings, so the crystal may be unstable against one.", "The values with spin–orbit coupling rest on a further run, with no atom moved. All the others leave it out. In our tests on six compounds, our DFT code and VASP differed by 0.01 eV per atom on average in the coupling's effect on the formation energy.", "The hull is built from a list of measured and predicted phases of these elements, in the same method. Most of those were relaxed by a learned potential and then loosely by DFT, which in a few left the potential's cell as it was.", "In our tests the cohesive energies of 22 transition metals missed by 0.4 eV per atom on average, and a compound carries its elements' errors in proportion.", "The states at the Fermi level are averaged over about 0.1 eV.", "A label such as Sr1 counts that element's sites, in the structure's order.", "The formation energy is relative to fcc Sr (ferromagnetic in r²SCAN+rVV10, unlike the real metal; the moments lower that metal by about 8 meV per Sr atom), fcc Ca and fcc Pt.", "Our list of phases has no other structure of this formula, so none was compared."], "caution": "Some of these results are doubtful; see the notes after them.", "structure": {"cell": {"a": 14.49, "b": 8.485, "c": 14.483, "beta": 107.08}, "sites": [["Sr", "8f", 0.1233, 0.2409, 0.1263], ["Sr", "8f", 0.1244, 0.4897, 0.8763], ["Sr", "8f", 0.1266, 0.252, 0.624], ["Ca", "8f", 0.1259, 0.0269, 0.8741], ["Pt", "4c", 0.25, 0.25, 0], ["Pt", "4e", 0, 0.7556, 0.25]], "relaxed_in": "r²SCAN+rVV10", "before_relaxation": {"source": "a calculated one from the Alexandria database", "space_group": "C2/c", "cell": {"a": 14.595, "b": 8.459, "c": 14.617, "beta": 107.19}, "sites": [["Sr", "8f", 0.1233, 0.2414, 0.1257], ["Sr", "8f", 0.1242, 0.492, 0.8758], ["Sr", "8f", 0.1265, 0.2518, 0.6245], ["Ca", "8f", 0.1262, 0.0245, 0.8744], ["Pt", "4c", 0.25, 0.25, 0], ["Pt", "4e", 0, 0.757, 0.25]]}}, "values": {"formation_energy_eV_per_atom": -0.425, "energy_above_hull_meV_per_atom": 38, "cohesive_energy_eV_per_atom": 3.26, "band_gap_eV": 0.0, "states_at_fermi_level_per_eV_per_atom": 0.55, "unenhanced_sommerfeld_coefficient_mJ_per_K2_per_mol_of_atoms": 1.3, "density_g_per_cm3": 3.89, "volume_Å3_per_atom": 42.56, "magnetic_order": "none", "formation_energy_with_spin_orbit_eV_per_atom": -0.397, "band_gap_with_spin_orbit_eV": 0.0, "states_at_fermi_level_with_spin_orbit_per_eV_per_atom": 0.56, "dimensions_of_bonding": 1, "is_polar": false, "nearest_neighbours_Å": {"Ca–Pt": 2.84, "Sr–Pt": 2.94}, "neighbours": {"Sr1": "1 Pt at 2.95 Å", "Sr2": "2 Pt at 2.96 and 3.00 Å (93° apart)", "Sr3": "1 Pt at 2.94 Å", "Ca": "2 Pt at 2.84 and 2.87 Å (98° apart)", "Pt1": "2 Ca at 2.87 Å and 4 Sr (2 at 2.95 and 2 at 2.96 Å)", "Pt2": "2 Ca at 2.84 Å and 4 Sr (2 at 2.94 and 2 at 3.00 Å)"}, "shortest_distances_of_other_pairs_Å": {"Sr–Ca": 3.93}, "lowest_mixture_of_other_formulas": [{"formula": "Sr6Pt", "space_group": "Pnma", "share_of_atoms": 0.659, "formation_energy_eV_per_atom": -0.323, "structure_is_from": "Alexandria"}, {"formula": "Ca7Pt3", "space_group": "Pnma", "share_of_atoms": 0.235, "formation_energy_eV_per_atom": -0.729, "structure_is_by_analogy": true}, {"formula": "SrCaPt", "space_group": "Pnma", "share_of_atoms": 0.106, "formation_energy_eV_per_atom": -0.742, "structure_is_by_analogy": true}], "energy_above_that_mixture_meV_per_atom": 38}, "notes_on_the_results": {"notes": ["The strongest bonds, judged by their lengths, form chains, and the shortest contact between those is Sr–Sr at 4.18 Å.", "No moments survive from a start with parallel spins.", "The Sr–Sr contact of 4.18 Å isn't counted as a bond, but is at most 5% longer than the bonds in Sr metal, so the crystal's bonding may well be three-dimensional after all."]}, "run_times": {"relaxation_and_ground_state": ["The learned potential PET-MAD, first guess at the structure, which DFT may not use (20 atoms): 16 s on 4 vCPUs (AMD EPYC).", "Our DFT code, r²SCAN+rVV10 single point, 3 runs (20 atoms): from 6 s (42 k-points, light settings) to 56 s (15 k-points, spin-polarised) on 16 vCPUs, summing to 1.7 min.", "Our DFT code, r²SCAN+rVV10 relaxation, 2 runs (20 atoms): 33 s (63 k-points, 7 steps) and 65 s (108 k-points, 4 steps) on 16 vCPUs.", "Our DFT code, r²SCAN+rVV10 single point with band energies (20 atoms, 64 k-points, bands at 78 k-points): 37 s on 16 vCPUs (AMD EPYC).", "Our DFT code, r²SCAN+rVV10 single point with density of states (20 atoms, 24 k-points, 192-point k-mesh for the density of states): 20 s on 16 vCPUs (AMD EPYC).", "Our DFT code, r²SCAN+rVV10+SOC single point with density of states (20 atoms, 24 k-points, 192-point k-mesh for the density of states): 74 s on 16 vCPUs (AMD EPYC).", "Together these used 89 vCPU-minutes."]}}